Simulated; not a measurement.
{"material": "amorphous SiO₂/largely crystalline HfO₂ with an oxide layer of 75% Ca and 25% Ti", "family": "dipole layers between amorphous silica and largely crystalline hafnia", "design": {"dopant": "Ti", "codopant": "Ca", "share": 75}, "added_cations_1e14_per_cm2": {"Ca": 5.44, "Ti": 1.81}, "method": "Learned potentials made this structure. NEP89 quenched the two films, and PET-MAD relaxed them, and then, with every mass set to 25 u, melted the middle of the stack at 5000 K, held it at 3200 K for 4.5 ps, cooled it to 1400 K in 9 ps and then to 100 K, and relaxed it. r²SCAN at 500 eV (PAW, Γ point, dipole correction) then relaxed it for up to 12 steps, towards 0.12 eV/Å. Atoms tagged 0 stayed where the potentials put them, and those tagged 2 moved as one body. The undoped stacks' and crystalline oxides' values were calculated beforehand in the DFT code, with the same PAW files. A threshold shift is the vacuum step of a blank, which is the same stack with a layer of HfO₂, less this stack's.", "check_against_measurements": "This method missed its check: for six elements, differences between mean shifts were 0.32 V off, where 0.25 was allowed and predicting no change gives 0.44. That supports a large change's direction, and not its size. The other quantities are unchecked. No measured shift was compared for Ca. Measured with Ti alone, in other stacks: about +0.25 V for 1 nm of its oxide (Maeng et al., Applied Physics Letters 96, 082905, 2010).", "limits": "There is no silicon channel, gate metal or fixed charge, and the layer was put at the interface by hand. The potentials have no explicit long-range electrostatics. PET-MAD's energies favour large dipoles more than r²SCAN's do, so it probably exaggerates differences between layers. The slab's free faces can set its gap. The melt's height is fixed by an assumed volume for each oxide, which the added thickness mostly repeats.", "note": "This is one small glass. Its step scatters from glass to glass by 0.6 to 1.2 V, depending on the layer, so only the mean of many is a prediction. A state's shares are as the DFT code divides it among the atoms, and another division would give other shares.", "zero_of_the_shifts": "The blank only adds HfO₂ to HfO₂, which should shift nothing, yet its vacuum step lies 0.26 ± 0.05 V from that of the stack with no layer, for an unknown cause. So the zero of these shifts is unsure by about that much, and those from the blank were mostly more negative than the measured ones.", "threshold_shift_of_all_cells_V": {"mean": -0.563, "standard_error": 0.072, "cells": 128, "mean_from_the_stack_with_no_layer": -0.298}, "r2SCAN": {"vacuum_step_hafnia_less_silica_eV": -0.06, "slab_gap_eV": 3.525, "highest_filled_state_shares": {"Si": 0.0, "O": 0.95, "Hf": 0.05, "Ca": 0.0, "Ti": 0.0}, "lowest_empty_state_shares": {"Si": 0.0, "O": 0.2, "Hf": 0.03, "Ca": 0.01, "Ti": 0.76}, "threshold_shift_V": -1.566, "largest_force_left_eV_per_angstrom": 0.115, "dopants": {"Ca": {"effective_coordination_number": 4.93, "oxygen_bond_angstrom": 2.36, "share_of_its_oxygens_on_Si": 0.33, "share_of_its_oxygens_on_Hf": 0.67}, "Ti": {"effective_coordination_number": 4.65, "oxygen_bond_angstrom": 1.912, "share_of_its_oxygens_on_Si": 0.27, "share_of_its_oxygens_on_Hf": 0.64}}, "Si_O_Si_bridges": 43, "oxygens_on_one_Si": 10, "O_O_bonds": 0}, "structure_from_the_learned_potentials": {"cell_angstrom": [10.5, 10.5, 29.0], "elements": "Si Si O O Si O O Si O Si Si Si O O O O Si Si O O O O Si O O O O O Si O Si O O O O O Si O Si O Si O O O O O O O O O Si O Si Si Si Si O Si O O O O O Si Si O O O O O O Si O O O O O O Hf O O O O O Hf O O Hf O Hf O O Hf O O O Hf Hf O Hf Hf O O Hf O O O O Hf Hf O Hf Hf Hf O O O O Hf O O O O O O O Hf O Hf Hf O O Hf O O O O Hf Hf Hf O Hf O O O Ca Ti Ca Ti O Ca O O O O O O Ca Ca Ca O O", "tags": "100111101110010111010010101001011010100111000111111010001110000100111010112212212112222221111121121222211212222121211112221111112122212121211122111111111111111111", "positions_angstrom": [[1.587, 10.169, 12.141], [10.06, 7.42, 6.448], [2.42, 7.739, 7.587], [3.899, 8.192, 9.924], [4.33, 9.687, 13.322], [0.735, 3.609, 9.606], [6.689, 4.009, 10.788], [6.4, 3.985, 6.995], [6.726, 0.648, 11.156], [0.983, 4.674, 13.628], [0.016, 6.996, 15.692], [7.18, 6.887, 6.142], [9.618, 8.591, 7.5], [7.77, 9.429, 12.833], [2.889, 2.609, 8.511], [0.275, 4.489, 12.153], [0.116, 4.776, 10.563], [7.862, 3.763, 9.684], [6.654, 5.325, 6.052], [9.036, 4.73, 10.216], [2.307, 5.9, 5.791], [6.117, 7.909, 5.411], [5.2, 4.562, 11.226], [0.992, 3.598, 6.985], [4.139, 4.027, 10.154], [8.722, 7.001, 5.582], [0.835, 3.27, 14.398], [6.251, 1.048, 8.559], [8.091, 9.01, 7.865], [5.039, 4.054, 12.713], [3.432, 8.661, 8.437], [5.556, 0.256, 13.485], [3.134, 10.408, 12.505], [0.709, 1.144, 8.432], [0.684, 0.23, 13.333], [4.889, 4.062, 7.564], [7.808, 8.072, 11.896], [2.571, 5.163, 8.265], [4.986, 8.916, 6.036], [3.832, 9.072, 14.677], [1.374, 10.406, 9.238], [1.257, 8.527, 11.933], [0.806, 8.001, 5.544], [0.138, 6.085, 7.209], [6.625, 2.439, 6.414], [7.843, 1.545, 13.476], [8.274, 2.169, 9.694], [7.519, 6.842, 12.883], [1.424, 0.466, 10.756], [0.647, 6.348, 10.37], [5.073, 7.738, 10.967], [2.778, 10.134, 8.43], [0.296, 7.907, 10.694], [1.266, 2.675, 8.32], [3.678, 4.028, 8.631], [6.469, 0.862, 6.934], [5.047, 6.157, 11.086], [7.062, 0.406, 12.737], [0.072, 6.466, 17.268], [7.447, 4.266, 8.194], [7.717, 10.283, 6.878], [4.834, 8.659, 7.643], [3.55, 8.438, 5.35], [7.382, 0.78, 9.691], [1.484, 5.181, 7.04], [7.299, 7.582, 7.628], [4.957, 6.251, 14.696], [8.106, 9.854, 9.291], [9.062, 7.715, 15.386], [5.354, 0.035, 6.009], [9.258, 7.989, 11.161], [2.321, 7.546, 5.972], [5.018, 0.907, 19.741], [7.801, 2.39, 17.99], [3.663, 4.285, 23.599], [6.108, 7.779, 23.647], [10.282, 0.945, 19.363], [6.428, 6.027, 21.835], [7.545, 0.779, 22.115], [3.168, 4.437, 15.899], [3.707, 6.024, 21.638], [10.147, 4.196, 18.909], [2.622, 9.378, 17.957], [8.962, 9.527, 21.638], [7.545, 4.278, 22.121], [8.916, 7.78, 23.596], [3.662, 0.78, 23.59], [2.296, 7.776, 22.116], [6.103, 0.775, 23.64], [1.342, 1.428, 14.783], [7.819, 0.696, 20.007], [0.192, 5.787, 14.535], [9.266, 9.507, 19.558], [7.86, 4.284, 20.07], [8.909, 0.781, 23.591], [3.214, 1.25, 15.133], [9.078, 5.863, 19.414], [10.21, 6.027, 23.224], [10.391, 7.525, 19.67], [2.296, 4.278, 22.121], [4.961, 9.525, 23.218], [6.427, 2.529, 21.832], [1.182, 9.528, 21.837], [7.186, 6.76, 14.9], [5.039, 2.061, 17.528], [6.107, 4.274, 23.65], [6.275, 7.75, 16.362], [8.955, 2.532, 21.638], [4.959, 6.026, 23.226], [2.293, 0.779, 22.119], [3.706, 2.535, 21.64], [6.695, 7.912, 18.302], [7.548, 7.777, 22.12], [3.808, 2.585, 19.317], [1.177, 6.027, 21.829], [7.972, 9.565, 18.01], [2.482, 7.854, 20.012], [7.882, 7.887, 20.01], [9.013, 2.627, 19.515], [8.914, 4.285, 23.596], [3.709, 9.525, 21.634], [1.176, 2.528, 21.829], [2.507, 0.633, 19.941], [2.638, 6.46, 17.932], [2.534, 4.261, 19.991], [7.658, 6.12, 18.066], [1.348, 0.565, 18.164], [5.024, 7.489, 19.359], [10.208, 9.527, 23.226], [3.735, 5.906, 19.543], [0.858, 7.775, 23.646], [0.852, 0.779, 23.648], [4.958, 2.528, 23.225], [2.513, 5.163, 13.388], [0.856, 4.275, 23.646], [6.75, 0.538, 16.177], [3.665, 7.778, 23.589], [3.934, 9.564, 19.544], [10.207, 2.528, 23.223], [5.128, 1.518, 15.615], [5.557, 3.319, 15.077], [6.543, 0.752, 18.297], [6.432, 9.526, 21.827], [8.955, 6.029, 21.638], [4.851, 4.36, 18.924], [7.238, 3.67, 13.498], [1.254, 7.786, 18.427], [8.829, 10.06, 15.923], [4.162, 4.65, 14.508], [6.622, 8.169, 10.751], [1.496, 4.461, 17.461], [7.613, 4.981, 15.301], [4.64, 8.367, 12.399], [0.327, 0.898, 16.338], [2.31, 2.336, 17.967], [0.142, 9.302, 18.016], [1.345, 7.894, 15.514], [3.952, 7.927, 16.506], [6.548, 4.173, 17.294], [2.534, 7.394, 13.691], [5.333, 9.554, 18.063], [0.67, 8.937, 9.482]]}, "structure_after_r2SCAN": {"cell_angstrom": [10.5, 10.5, 29.0], "elements": "Si Si O O Si O O Si O Si Si Si O O O O Si Si O O O O Si O O O O O Si O Si O O O O O Si O Si O Si O O O O O O O O O Si O Si Si Si Si O Si O O O O O Si Si O O O O O O Si O O O O O O Hf O O O O O Hf O O Hf O Hf O O Hf O O O Hf Hf O Hf Hf O O Hf O O O O Hf Hf O Hf Hf Hf O O O O Hf O O O O O O O Hf O Hf Hf O O Hf O O O O Hf Hf Hf O Hf O O O Ca Ti Ca Ti O Ca O O O O O O Ca Ca Ca O O", "tags": "100111101110010111010010101001011010100111000111111010001110000100111010112212212112222221111121121222211212222121211112221111112122212121211122111111111111111111", "positions_angstrom": [[1.62, 10.111, 12.144], [10.06, 7.42, 6.448], [2.42, 7.739, 7.587], [3.916, 8.146, 9.905], [4.363, 9.609, 13.315], [0.744, 3.597, 9.593], [6.706, 3.993, 10.762], [6.4, 3.985, 6.995], [6.716, 0.619, 11.138], [1.048, 4.549, 13.592], [0.127, 6.84, 15.661], [7.18, 6.887, 6.142], [9.618, 8.591, 7.5], [7.794, 9.352, 12.751], [2.889, 2.609, 8.511], [0.314, 4.408, 12.125], [0.136, 4.755, 10.56], [7.882, 3.754, 9.675], [6.654, 5.325, 6.052], [9.059, 4.718, 10.196], [2.307, 5.9, 5.791], [6.117, 7.909, 5.411], [5.214, 4.505, 11.226], [0.992, 3.598, 6.985], [4.148, 3.998, 10.144], [8.722, 7.001, 5.582], [0.885, 3.137, 14.345], [6.251, 1.048, 8.559], [8.091, 9.01, 7.865], [5.086, 3.924, 12.686], [3.432, 8.661, 8.437], [5.602, 0.165, 13.469], [3.182, 10.316, 12.466], [0.709, 1.144, 8.432], [0.758, 0.163, 13.366], [4.889, 4.062, 7.564], [7.827, 7.982, 11.845], [2.571, 5.163, 8.265], [4.986, 8.916, 6.036], [3.898, 8.95, 14.66], [1.371, 10.4, 9.244], [1.273, 8.48, 11.915], [0.806, 8.001, 5.544], [0.138, 6.085, 7.209], [6.625, 2.439, 6.414], [7.894, 1.456, 13.425], [8.285, 2.158, 9.678], [7.562, 6.763, 12.848], [1.425, 0.435, 10.77], [0.682, 6.313, 10.36], [5.092, 7.676, 10.945], [2.778, 10.134, 8.43], [0.32, 7.872, 10.675], [1.266, 2.675, 8.32], [3.678, 4.028, 8.631], [6.469, 0.862, 6.934], [5.035, 6.099, 11.112], [7.089, 0.324, 12.705], [0.23, 6.258, 17.2], [7.447, 4.266, 8.194], [7.717, 10.283, 6.878], [4.834, 8.659, 7.643], [3.55, 8.438, 5.35], [7.384, 0.776, 9.688], [1.484, 5.181, 7.04], [7.299, 7.582, 7.628], [5.01, 6.089, 14.66], [8.113, 9.853, 9.284], [9.155, 7.559, 15.387], [5.354, 0.035, 6.009], [9.271, 7.921, 11.096], [2.321, 7.546, 5.972], [5.156, 0.666, 19.728], [7.954, 2.133, 17.967], [3.811, 4.019, 23.597], [6.256, 7.514, 23.644], [10.418, 0.707, 19.366], [6.576, 5.762, 21.832], [7.693, 0.514, 22.112], [3.204, 4.207, 15.844], [3.855, 5.758, 21.636], [10.27, 3.958, 18.911], [2.759, 9.14, 17.954], [9.11, 9.261, 21.635], [7.694, 4.013, 22.118], [9.064, 7.514, 23.593], [3.81, 0.514, 23.587], [2.445, 7.511, 22.114], [6.251, 0.509, 23.637], [1.462, 1.333, 14.814], [7.951, 0.437, 19.992], [0.261, 5.676, 14.467], [9.388, 9.271, 19.556], [7.984, 4.021, 20.058], [9.058, 0.516, 23.589], [3.346, 1.116, 15.066], [9.192, 5.61, 19.44], [10.358, 5.761, 23.221], [10.537, 7.25, 19.653], [2.445, 4.013, 22.118], [5.11, 9.26, 23.216], [6.575, 2.264, 21.83], [1.33, 9.262, 21.834], [7.293, 6.621, 14.887], [5.175, 1.854, 17.524], [6.255, 4.009, 23.648], [6.355, 7.484, 16.387], [9.104, 2.267, 21.636], [5.107, 5.76, 23.224], [2.441, 0.514, 22.117], [3.854, 2.27, 21.638], [6.825, 7.664, 18.313], [7.696, 7.511, 22.118], [3.944, 2.351, 19.313], [1.326, 5.761, 21.827], [8.097, 9.322, 17.998], [2.62, 7.604, 20.006], [8.029, 7.63, 20.001], [9.149, 2.38, 19.511], [9.062, 4.019, 23.594], [3.858, 9.259, 21.632], [1.324, 2.262, 21.827], [2.646, 0.383, 19.937], [2.782, 6.228, 17.921], [2.681, 4.011, 19.973], [7.799, 5.879, 18.067], [1.486, 0.325, 18.181], [5.167, 7.245, 19.38], [10.357, 9.261, 23.223], [3.877, 5.665, 19.54], [1.006, 7.51, 23.644], [1.001, 0.514, 23.646], [5.107, 2.262, 23.223], [2.581, 5.02, 13.35], [1.005, 4.01, 23.644], [6.846, 0.315, 16.141], [3.814, 7.512, 23.586], [4.068, 9.318, 19.548], [10.356, 2.262, 23.221], [5.252, 1.363, 15.608], [5.669, 3.169, 15.063], [6.667, 0.514, 18.284], [6.581, 9.26, 21.824], [9.104, 5.764, 21.636], [4.993, 4.131, 18.905], [7.297, 3.562, 13.472], [1.392, 7.541, 18.43], [8.979, 9.896, 15.964], [4.236, 4.48, 14.49], [6.646, 8.072, 10.689], [1.619, 4.24, 17.493], [7.726, 4.852, 15.252], [4.7, 8.308, 12.377], [0.48, 0.726, 16.358], [2.451, 2.093, 17.96], [0.276, 9.071, 18.032], [1.432, 7.764, 15.454], [4.069, 7.772, 16.491], [6.72, 3.955, 17.296], [2.63, 7.256, 13.655], [5.469, 9.306, 18.068], [0.685, 8.918, 9.468]]}, "run_times": ["melt and quench of 2 cells with the learned potential PET-MAD, 64 runs (162 atoms): 3,599 to 6,695 s each on 4 vCPUs (AMD EPYC, Intel Xeon).", "r²SCAN relaxation, 128 runs (162 atoms): 122 to 796 s each on 16 vCPUs (AMD EPYC, Intel Xeon).", "HSE06 single point, 4 runs (162 atoms): 448 to 781 s each on 16 vCPUs (AMD EPYC, Intel Xeon)."]}